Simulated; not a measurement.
{"formula": "GdRuB2", "space_group": "Pnma", "property": "relaxed structure and formation energy", "method": {"name": "r²SCAN", "program": "dft", "known_error": "On alloys and other crystals with few anions or none in our tests, it missed measured formation enthalpies by 0.05 eV per atom and volumes by 1.5% on average. Its competing phases and elements may have used one too. Put on one zero, their energies agreed within 0.13 meV per atom in nine of ten, but about one magnetic run in fifty ended in another state."}, "notes": ["A learned potential took the relaxation's first steps, and DFT finished it. No distortion of lower symmetry was looked for, except any that an order of spins or orbitals brings, so the crystal may be unstable against one.", "The hull is built from a list of measured and predicted phases of these elements, in the same method. Most of those were relaxed by a learned potential and then loosely by DFT, which in a few left the potential's cell as it was.", "In our tests the cohesive energies of 22 transition metals missed by 0.4 eV per atom on average, and a compound carries its elements' errors in proportion.", "The states at the Fermi level are averaged over about 0.1 eV.", "The formation energy is relative to ferromagnetic hcp Gd, hcp Ru and α-rhombohedral B.", "Our list of phases has no other structure of this formula, so none was compared.", "r²SCAN can give a metal moments that are too large, or that the real one lacks, and can choose the wrong order."], "values": {"formation_energy_eV_per_atom": -0.588, "energy_above_hull_meV_per_atom": 11, "cohesive_energy_eV_per_atom": 6.26, "band_gap_eV": 0.0, "states_at_fermi_level_per_eV_per_atom": 0.57, "unenhanced_sommerfeld_coefficient_mJ_per_K2_per_mol_of_atoms": 1.34, "density_g_per_cm3": 9.2, "volume_Å3_per_atom": 12.63, "magnetic_order": "ferromagnetic", "kind_of_order_is_decided_in_this_method": true, "net_moment_μB_per_formula_unit": 6.62, "dimensions_of_bonding": 3, "is_polar": false, "nearest_neighbours_Å": {"B–B": 1.75, "Ru–B": 2.24, "Gd–B": 2.66}, "neighbours": {"Gd": "8 B at 2.66 to 2.99 Å, 7 Ru at 2.93 to 3.52 Å and 4 Gd (2 at 3.17 and 2 at 3.37 Å)", "Ru": "6 B (2 at 2.24, 2 at 2.26 and 2 at 2.33 Å), 7 Gd at 2.93 to 3.52 Å and 2 Ru at 3.07 Å", "B": "2 B at 1.75 and 1.82 Å (120° apart), 3 Ru (1 at 2.24, 1 at 2.26 and 1 at 2.33 Å) and 4 Gd at 2.66 to 2.99 Å"}, "lowest_mixture_of_other_formulas": [{"formula": "Gd2RuB6", "space_group": "Pbam", "share_of_atoms": 0.492, "formation_energy_eV_per_atom": -0.661, "structure_is_by_analogy": true}, {"formula": "GdRu2B2", "space_group": "Fddd", "share_of_atoms": 0.43, "formation_energy_eV_per_atom": -0.588, "structure_is_from": "the Materials Project"}, {"formula": "Gd7Ru3", "space_group": "Pnma", "share_of_atoms": 0.078, "formation_energy_eV_per_atom": -0.27, "structure_is_by_analogy": true}], "energy_above_that_mixture_meV_per_atom": 11}, "structure": {"cell": {"a": 5.913, "b": 5.338, "c": 6.404}, "sites": [["Gd", "4c", 0.0089, 0.25, 0.1607], ["Ru", "4c", 0.1852, 0.25, 0.6857], ["B", "8d", 0.126, 0.5856, 0.4606]], "relaxed_in": "r²SCAN", "before_relaxation": {"source": "a calculated one from the Open Quantum Materials Database", "space_group": "Pnma", "cell": {"a": 5.947, "b": 5.349, "c": 6.403}, "sites": [["Gd", "4c", 0.0095, 0.25, 0.161], ["Ru", "4c", 0.184, 0.25, 0.6829], ["B", "8d", 0.1273, 0.5853, 0.4608]]}}, "notes_on_the_results": {"notes": ["The relaxed crystal is itself among the listed phases, one built by analogy with a form of TbRuB₂."]}, "run_times": {"relaxation_and_ground_state": ["r²SCAN single point (16 atoms, 48 k-points, spin-polarised): 26 s on 4 vCPUs (AMD EPYC).", "r²SCAN single point, 20 runs (spin-polarised): from 14 s (16 atoms, 240 k-points, light settings) to 71 s (32 atoms, 224 k-points) on 16 vCPUs (AMD EPYC), summing to 8.9 min.", "r²SCAN relaxation, 4 runs (spin-polarised): from 24 s (16 atoms, 200 k-points, 6 steps) to 65 s (32 atoms, 100 k-points, 6 steps) on 16 vCPUs (AMD EPYC), summing to 3.2 min.", "r²SCAN single point with band energies (16 atoms, 448 k-points, bands at 210 k-points, spin-polarised): 37 s on 16 vCPUs (AMD EPYC).", "Together these used 3.4 vCPU-hours."]}}